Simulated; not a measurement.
{"formula": "Gd2SiCl2", "space_group": "P-3m1", "property": "effective masses", "method": {"name": "r²SCAN+rVV10 without spin–orbit coupling or phonons, as the bare bands' conductivity masses, averaged over each edge's carriers at 300 K", "program": "The DFT code and BoltzTraP2 26.3.1", "known_error": "We have no test on magnets, whose masses depend strongly on the functional."}, "notes": ["A carrier's mass is the harmonic mean over directions.", "The distance to the next band is the least at one k-point, among the states within 0.1 eV of the edge.", "The masses are averaged over magnetic domains.", "Spin–orbit coupling on its heavy atoms can change the masses markedly.", "The moments are held in their order, which a real crystal may have lost at 300 K. Another order, even of nearly the same energy, can halve or double a heavy mass.", "The remaining notes are on the crystal's structure and ground state.", "r²SCAN+rVV10 can choose the wrong magnetic order, or give one to a crystal that really has none."], "caution": "Some of these results are doubtful; see the notes after them.", "values": {"electron_mass_mₑ": 0.33, "electron_masses_by_direction_mₑ": {"in the ab plane": 0.25, "along c": 1.1}, "electron_density_of_states_mass_mₑ": 1.0, "effective_density_of_conduction_states_at_300_K_per_cm3": 2.6e+19, "distance_to_the_next_conduction_band_of_its_spin_eV": 0.0, "hole_mass_mₑ": 1.3, "hole_masses_by_direction_mₑ": {"in the ab plane": 0.9, "along c": 25}, "hole_density_of_states_mass_mₑ": 2.3, "effective_density_of_valence_states_at_300_K_per_cm3": 8.9e+19, "distance_to_the_next_valence_band_of_its_spin_eV": 0.0}, "structure": {"cell": {"a": 4.102, "c": 9.154}, "sites": [["Gd", "2d", "1/3", "2/3", 0.1788], ["Si", "1a", 0, 0, 0], ["Cl", "2d", "1/3", "2/3", 0.6517]], "relaxed_in": "r²SCAN+rVV10", "starting_structure": "a calculated one from the Open Quantum Materials Database"}, "ground_state": {"method": "r²SCAN+rVV10", "program": "dft", "energy_above_hull_meV_per_atom": 10, "magnetic_order": "antiferromagnetic"}, "notes_on_the_results": {"notes": ["The gap of these bands, 0.14 eV, is well under HSE06's, 0.31, so a light band's mass is probably too light.", "The magnetic cell is twice as large as the crystal's primitive cell. That folds the bands, so the next band can be the same one, brought from another wavevector.", "The remaining notes are on the crystal's structure and ground state.", "In r²SCAN+rVV10, a gap as narrow as this crystal's is often half the real one, or less."]}, "run_times": {"this_property": ["r²SCAN+rVV10 single point with band energies, 6 runs (10 atoms, 432 k-points, spin-polarised): from 40 s to 76 s (both of those: bands at 320 k-points) on 16 vCPUs (Intel Xeon), summing to 5.4 min.", "BoltzTraP2, band interpolation and Boltzmann transport (10 atoms, 10 bands, 790 irreducible k-points): 24 s on 4 vCPUs (AMD EPYC).", "Together these used 89 vCPU-minutes."]}}